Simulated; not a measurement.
{"formula": "CuZn2MnS4", "space_group": "I-42m", "property": "Bader charges", "method": {"name": "r²SCAN, with Bader's analysis of the density", "program": "our DFT code", "known_error": "In our tests on over 100 crystals, our DFT code's and VASP's mean charges of an element differed by 0.01 e in the median, and by about 0.3 e at most, in perchlorates, where our DFT code's match a calculation with all the electrons."}, "notes": ["A Bader charge is not an oxidation state: in a salt it's usually smaller, and in an alloy it also counts how the atoms share the space.", "Our own script averages the atoms' charges, and gives any maximum of the density on a bond between two like atoms of a non-metal or metalloid to those atoms.", "Electrons between the atoms, as in an electride, count as an atom's unless the density has a maximum there.", "The remaining notes are on the crystal's structure and ground state.", "Without a U, r²SCAN can turn an insulating sulfide or selenide with moments into a metal, as r²SCAN did GaV₄S₈ in our tests, though most such metals had no gap in HSE06 either.", "r²SCAN can give a metal moments that are too large, or that the real one lacks, and can choose the wrong order."], "caution": "The crystal's structure or ground state is in some doubt; see the notes after the results.", "structure": {"cell": {"a": 5.304, "c": 10.976}, "sites": [["Cu", "2a", 0, 0, 0], ["Zn", "4d", 0, 0.5, 0.25], ["Mn", "2b", 0, 0, 0.5], ["S", "8i", 0.2446, 0.2446, 0.1245]], "relaxed_in": "r²SCAN", "starting_structure": "a calculated one from the Alexandria database"}, "values": {"mean_charges_e": {"Cu": 0.63, "Zn": 0.95, "Mn": 1.25, "S": -0.95}, "mean_basin_volumes_Å3": {"Cu": 13.5, "Zn": 13.0, "Mn": 13.1, "S": 25.5}}, "ground_state": {"method": "r²SCAN", "program": "our DFT code", "energy_above_hull_meV_per_atom": 37, "magnetic_order": "ferromagnetic"}, "notes_on_the_results": {"notes": ["The remaining notes are on the crystal's structure and ground state.", "The Mn ions lie on a symmetry axis and, by a rough count from the net moment, may have their d level partly filled. Uniform strains that split it led to no clearly lower state, but no run started from a Jahn–Teller distortion that alternates from ion to ion. So r²SCAN could have missed a gap that needs such a distortion, or an order of the orbitals or charges."]}, "run_times": {"this_property": ["Our DFT code, r²SCAN single point with Bader charges (8 atoms, 600 k-points, spin-polarised): 91 s on 4 vCPUs (AMD EPYC)."]}}